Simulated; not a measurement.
{"formula": "Rb2NbOCl5", "space_group": "I4mm", "property": "Bader charges", "method": {"name": "r²SCAN+rVV10, with Bader's analysis of the density", "program": "our DFT code", "known_error": "In our tests on over 100 crystals, our DFT code's and VASP's mean charges of an element differed by 0.01 e in the median, and by about 0.3 e at most, in perchlorates, where our DFT code's match a calculation with all the electrons."}, "notes": ["Sites are numbered by element in the order of the structure's list, and are given only where an element's atoms differ by 0.05 e or more.", "A Bader charge is not an oxidation state: in a salt it's usually smaller, and in an alloy it also counts how the atoms share the space.", "Our own script averages the atoms' charges, and gives any maximum of the density on a bond between two like atoms of a non-metal or metalloid to those atoms.", "The remaining notes are on the crystal's structure and ground state.", "The gap of a halide in r²SCAN+rVV10 is typically 25 to 35% too narrow, by our tests."], "structure": {"cell": {"a": 6.874, "c": 10.078}, "sites": [["Rb", "4b", 0, 0.5, 0], ["Nb", "2a", 0, 0, 0.229], ["O", "2a", 0, 0, 0.058], ["Cl", "2a", 0, 0, 0.4899], ["Cl", "8c", 0.2473, 0.2473, 0.2525]], "relaxed_in": "r²SCAN+rVV10", "starting_structure": "a calculated one from the Alexandria database"}, "values": {"mean_charges_e": {"Rb": 0.89, "Nb": 2.53, "O": -0.94, "Cl": -0.67}, "charges_of_unlike_sites_e": {"Cl1": -0.77, "Cl2": -0.65}, "mean_basin_volumes_Å3": {"Rb": 27.4, "Nb": 10.6, "O": 20.7, "Cl": 30.3}}, "ground_state": {"method": "r²SCAN+rVV10", "program": "our DFT code", "energy_above_hull_meV_per_atom": 0, "magnetic_order": "none"}, "run_times": {"this_property": ["Our DFT code, r²SCAN+rVV10 single point with Bader charges (9 atoms, 200 k-points): 24 s on 4 vCPUs (AMD EPYC)."]}}